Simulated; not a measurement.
{"formula": "FeScIn2O6", "space_group": "R3", "property": "phonon spectrum", "method": {"name": "harmonic phonons by finite displacements in r²SCAN+U", "program": "The DFT code for the forces and phonopy 4.13 for the interpolation, with our own scripts for the force constants and sums", "known_error": "In our tests of r²SCAN on magnetic insulators, mostly with a U, the highest optical frequency at Γ, without any longitudinal shift, was typically 1% from the measured one and at worst 35% (17 crystals), and the entropy, which lacks the spins' part, up to 22% too low (4)."}, "notes": ["The force constants are from frozen waves at 8 distinct wavevectors, on a superlattice that is at least 10 Å across.", "Its magnetic state has less symmetry than its space group, as has any distortion that comes with it, which can split modes, and where it makes two kinds of one named point, the softer is listed.", "The LO–TO splitting is from Born charges and ε∞ found by perturbation theory with PBEsol+U, on the crystal as relaxed in PBEsol+U, with a U of 3.5 eV on Fe, so the longitudinal modes and the highest frequency are less sure than the rest.", "The optical frequencies at Γ are without the shift of the longitudinal modes.", "The sums over the modes are given whether or not the crystal survives to each temperature, and leave out anharmonicity, thermal expansion and the spins' part.", "An instability between the calculated wavevectors could be missed, as could a weak one to a uniform strain.", "The Debye temperature is that of a Debye spectrum with the same mean frequency, and can lie far from the usual one, which rests on the sound waves.", "The dispersion's lines are in the reciprocal axes of the conventional cell, and run from Γ up to the wave that doubles the primitive cell. A point with * is interpolated, which is least sure for the lowest branches, and can make a real mode imaginary. At ζ = 0 the longitudinal modes have their shift for that direction. The moments make some equivalent directions unlike. Each line is only one of those, and its indices don't say which.", "Wavevectors q are in the reciprocal axes of the conventional cell.", "The remaining notes are on the crystal's structure and ground state.", "In our tests on oxides, the gap in r²SCAN with a U missed measured ones by 0.5 eV on average, and was about as often too wide as too narrow.", "r²SCAN+U can choose the wrong magnetic order, or give one to a crystal that really has none."], "values": {"has_imaginary_modes": false, "highest_frequency_cm-1": 654, "optical_frequencies_at_gamma_cm-1": [143, 179, 180, 198, 224, 224, 265, 265, 269, 285, 286, 302, 302, 323, 386, 391, 391, 420, 420, 478, 486, 487, 487, 561, 573, 574, 640], "highest_longitudinal_frequency_at_gamma_cm-1": 643, "frequencies_at_zone_boundary_cm-1": {"q = (0, 1/2, 1)": [100, 117, 120, 128, 129, 177, 193, 198, 201, 259, 277, 280, 293, 311, 335, 339, 345, 358, 389, 423, 430, 448, 470, 488, 504, 519, 564, 595, 627, 637], "q = (1/2, 0, 1/2)": [104, 108, 111, 116, 137, 139, 228, 231, 253, 256, 267, 278, 284, 297, 300, 318, 365, 372, 401, 409, 422, 433, 461, 474, 505, 511, 598, 601, 635, 641], "q = (0, 0, 3/2)": [113, 113, 116, 116, 130, 135, 225, 252, 252, 257, 268, 268, 298, 298, 314, 314, 375, 392, 393, 393, 407, 407, 523, 523, 525, 543, 545, 545, 633, 654]}, "dispersion_cm-1": {"(ζ, 0, 0)": {"ζ = 0": [0, 0, 0, 143, 179, 180, 198, 224, 225, 265, 267, 269, 286, 288, 302, 323, 335, 386, 391, 402, 420, 478, 479, 486, 487, 561, 571, 574, 635, 640], "ζ = 3/4*": [88, 99, 120, 137, 140, 154, 200, 225, 243, 259, 271, 283, 292, 304, 312, 318, 359, 366, 395, 414, 426, 447, 473, 495, 509, 522, 573, 581, 634, 643], "ζ = 3/2": [100, 117, 120, 128, 129, 177, 193, 198, 201, 259, 277, 280, 293, 311, 335, 339, 345, 358, 389, 423, 430, 448, 470, 488, 504, 519, 564, 595, 627, 637]}, "(ζ, ζ, 0)": {"ζ = 0": [0, 0, 0, 143, 179, 180, 198, 224, 225, 265, 267, 269, 286, 288, 302, 323, 335, 386, 391, 402, 420, 478, 479, 486, 487, 561, 571, 574, 635, 640], "ζ = 1/3*": [103, 109, 117, 123, 134, 144, 195, 214, 248, 262, 271, 279, 286, 299, 318, 336, 360, 369, 403, 411, 422, 432, 466, 477, 497, 512, 589, 605, 630, 635], "ζ = 1/2": [100, 117, 120, 128, 129, 177, 193, 198, 201, 259, 277, 280, 293, 311, 335, 339, 345, 358, 389, 423, 430, 448, 470, 488, 504, 519, 564, 595, 627, 637]}, "(0, 0, ζ)": {"ζ = 0": [0, 0, 0, 143, 179, 179, 201, 224, 224, 265, 265, 285, 286, 302, 302, 321, 383, 391, 391, 394, 420, 420, 485, 487, 487, 561, 573, 574, 626, 643], "ζ = 3/4*": [64, 65, 104, 138, 153, 157, 199, 236, 240, 264, 273, 288, 292, 294, 308, 313, 379, 387, 393, 395, 413, 421, 497, 502, 503, 554, 564, 565, 629, 649], "ζ = 3/2": [113, 113, 116, 116, 130, 135, 225, 252, 252, 257, 268, 268, 298, 298, 314, 314, 375, 392, 393, 393, 407, 407, 523, 523, 525, 543, 545, 545, 633, 654]}}, "density_of_states": {"bin_width_cm-1": 40, "percent_of_modes": [0, 1, 8, 10, 2, 7, 10, 11, 6, 7, 8, 6, 8, 2, 6, 6, 1]}, "mean_frequency_cm-1": 342, "mean_frequency_by_element_cm-1": {"Fe": 245, "Sc": 284, "In": 170, "O": 424}, "debye_temperature_of_the_mean_frequency_K": 655, "widest_gap_cm-1": 20, "branch_groups": [{"branches": 6, "range_cm-1": [0, 180], "kinetic_energy_percent": {"In": 73, "O": 11}}, {"branches": 22, "range_cm-1": [192, 606], "kinetic_energy_percent": {"O": 71, "Sc": 11, "Fe": 11}}, {"branches": 2, "range_cm-1": [626, 654], "kinetic_energy_percent": {"O": 91}}], "zero_point_energy_meV_per_atom": 63.5, "vibrational_free_energy_meV_per_atom": {"50 K": 63, "100 K": 62, "200 K": 54, "298 K": 38, "600 K": -47, "1000 K": -216}, "vibrational_entropy_J_per_K_mol_atoms": {"50 K": 0.9, "100 K": 4.1, "200 K": 11.9, "298 K": 19.0, "600 K": 34.2, "1000 K": 46.4}, "isochoric_heat_capacity_J_per_K_mol_atoms": {"50 K": 2.3, "100 K": 7.4, "200 K": 15.5, "298 K": 19.5, "600 K": 23.3, "1000 K": 24.3}, "isochoric_specific_heat_at_298_K_J_per_g_K": 0.458, "mean_on_site_force_constant_N_per_m": {"Fe": 230, "Sc": 248, "In": 259, "O": 186}, "rms_displacement_along_one_axis_at_298_K_Å": {"Fe": 0.065, "Sc": 0.065, "In": 0.064, "O": 0.074}, "rms_displacement_along_one_axis_at_0_K_Å": {"Fe": 0.038, "Sc": 0.04, "In": 0.033, "O": 0.054}, "rms_displacement_by_axis_at_298_K_Å": {"Fe": {"c": 0.068, "perpendicular to c": 0.063}, "Sc": {"c": 0.067, "perpendicular to c": 0.064}, "In": {"c": 0.068, "perpendicular to c": 0.062}, "O": {"c": 0.078, "perpendicular to c": 0.071}}}, "structure": {"cell": {"a": 5.354, "c": 14.276}, "sites": [["Fe", "3a", 0, 0, 0], ["Sc", "3a", 0, 0, 0.4984], ["In", "3a", 0, 0, 0.2136], ["In", "3a", 0, 0, 0.7123], ["O", "9b", 0.0159, 0.3768, 0.2695], ["O", "9b", 0.0183, 0.7146, 0.1005]], "relaxed_in": "r²SCAN+U (U = 2.5 eV on Fe)", "starting_structure": "a calculated one from the Alexandria database"}, "ground_state": {"method": "r²SCAN+U", "program": "dft", "energy_above_hull_meV_per_atom": 55, "magnetic_order": "antiferromagnetic"}, "notes_on_the_results": {"notes": ["The zone's boundary is listed only where a wave doubles the cell. The softest mode there has 70% of its kinetic energy on In and 13% on O. In moves furthest.", "The forces are those of its calculated antiferromagnetic order at 0 K."]}, "run_times": {"this_property": ["r²SCAN+U single point, 280 runs (spin-polarised): from 8 s to 49 s (both of those: 20 atoms, 96 k-points) on 16 vCPUs, summing to 2.0 h.", "PBEsol+U single point (20 atoms, 48 k-points, spin-polarised): 24 s on 4 vCPUs (AMD EPYC).", "PBEsol+U single point (20 atoms, 168 k-points, spin-polarised): 27 s on 16 vCPUs (AMD EPYC).", "PBEsol+U relaxation (20 atoms, 48 k-points, spin-polarised, 5 steps): 17 s on 16 vCPUs (AMD EPYC).", "PBEsol+U single point with band energies, 3 runs (20 atoms, 168 k-points, spin-polarised): from 25 s (bands at 15 k-points) to 42 s (bands at 133 k-points) on 16 vCPUs (AMD EPYC), summing to 96 s.", "PBEsol+U DFPT permittivity and Born charges with their ground state (20 atoms, 75 k-points, further k-points of its own for the field's response, spin-polarised): 83 s on 16 vCPUs (AMD EPYC).", "phonopy, phonon spectrum and thermal properties from given force constants (10 atoms): 6 s on 4 vCPUs (AMD EPYC).", "phonopy, phonon density of states from given force constants (10 atoms): 3 s on 4 vCPUs (AMD EPYC).", "phonopy, phonon dispersion from given force constants (10 atoms): 2 s on 4 vCPUs (AMD EPYC).", "Together these used 33 vCPU-hours."]}}